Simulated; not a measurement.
{"formula": "AuAsS", "space_group": "Pca2_1", "property": "point defect", "of": {"defect": "Se on S's site"}, "method": {"name": "HSE06 supercell at one k-point, with the atoms held where r²SCAN+rVV10 left them after a search in PBEsol, and corrected for its size", "program": "VASP 6.6.1, with our DFT code for the band gap and the permittivities, and pydefect 0.10.1 for the correction", "known_error": "This sort of defect wasn't checked systematically, but donors' levels deeper than 0.1 eV were 0.3 eV from measured ones on average, and anion vacancies' 0.5 eV."}, "notes": ["Charges from +2 to −2 were calculated, in a supercell of 48 atoms whose images lie 11.3 Å apart. There, at one mean-value k-point, away from Γ, VASP relaxed 16 defect structures with PBEsol, and then, with r²SCAN+rVV10, the best at each charge that the defect held. A relaxation stops, often at its first step in the second functional, once it is predicted to gain under 4 meV more in the first or 8 meV in the second, and that gain is counted. One that runs out of steps may have up to 50 meV left. The size correction (after Kumagai and Oba) uses a static permittivity of 9 to 21 by axis.", "VASP then ran HSE06 on one of the defect's structures and on the perfect cell, with the atoms held. Those are the states that were stable in r²SCAN or might become so, and the hybrid hasn't tested any other charge. The valence-band top is the perfect cell's highest level, moved by r²SCAN's step from its k-point to the true top, and the gap of 0.8 eV is HSE06's by our DFT code. These values leave out spin–orbit coupling, which hardly changes the ground state's gap.", "An electron that might trap itself beside it wasn't sought. Only the nearest neighbours are listed, so longer bonds may be left out."], "caution": "The crystal's structure or ground state is in some doubt; see the notes after the results.", "values": {"host_band_gap_eV": 0.84, "stable_charges": [0], "transition_levels": []}, "structure": {"cell": {"a": 7.948, "b": 5.825, "c": 5.666}, "sites": [["Au", "4a", 0.0016, 0.2494, 0], ["As", "4a", 0.0988, 0.1393, 0.4011], ["S", "4a", 0.0871, 0.6406, 0.1033]], "relaxed_in": "r²SCAN+rVV10", "starting_structure": "a calculated one from the Alexandria database"}, "ground_state": {"method": "r²SCAN+rVV10", "program": "our DFT code", "energy_above_hull_meV_per_atom": 5, "magnetic_order": "none"}, "notes_on_the_results": {"notes": ["The defect is neutral at every Fermi level, with no level found in the gap. No positive state was found to be stable in the gap. No negative state was found to be stable in the gap.", "Counting from the valence-band top, the study from r²SCAN+rVV10's energies, in the same gap, has no level in the gap.", "At a charge of 0, it has 1 As at 2.39 Å and 2 Au at 2.54 to 2.57 Å, where S had 1 As at 2.27 Å and 2 Au at 2.44 Å.", "The remaining notes are on the crystal's structure and ground state.", "At its size, the gap in r²SCAN+rVV10 is typically 20 to 40% too narrow, by our tests, and can be under half the real one."]}, "run_times": {"this_property": ["Our DFT code, r²SCAN single point, 2 runs (12 atoms): 13 s (36 k-points) and 23 s (150 k-points) on 4 vCPUs (AMD EPYC).", "Our DFT code, r²SCAN single point with band energies (12 atoms, 96 k-points, bands at 116 k-points): 12 s on 16 vCPUs (AMD EPYC).", "Our DFT code, r²SCAN single point with band energies, 6 runs (12 atoms): from 18 s (96 k-points, bands at 10 k-points) to 25 s (96 k-points, bands at 22 k-points) on 4 vCPUs (AMD EPYC), summing to 2.0 min.", "Our DFT code, HSE06 single point with band energies (12 atoms, 64 k-points, bands at 4 k-points): 2.4 min on 16 vCPUs (AMD EPYC).", "Our DFT code, r²SCAN DFPT Γ-point phonons, permittivity and Born charges with their ground state (12 atoms, 96 k-points, further k-points of its own for the field's response): 2.0 min on 16 vCPUs (AMD EPYC).", "pydefect, finite-size charge corrections, 14 runs: 2 s each on 4 vCPUs (AMD EPYC), summing to 28 s.", "Its runs, timed or not, include those on the perfect crystal, and the semilocal search for the defect's structures."]}}